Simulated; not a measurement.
{"formula": "Mg2PtAg", "space_group": "Pmmm", "property": "orbital make-up of the electronic states", "method": {"name": "r²SCAN, with Löwdin's projections of the states", "program": "our DFT code", "known_error": "In our tests on 61 crystals, our DFT code and VASP agreed within 0.05 eV on a centre and 1 point on a share nine times in ten, but another choice of orbitals often changes a share by 10 to 60% of itself, and typically moves a centre by 0.1 eV, or by 0.3 for an early metal's d and 0.7 for a metal's p."}, "notes": ["Our DFT code projects the states on free atoms' orbitals, made orthogonal by Löwdin's method, and our own script averages over energy, so counts and shares are approximate.", "A shell's centre is the mean energy of the middle 80% of its filled states, over all its element's atoms, and its marks are the means around their 10% and 90% points. Its count includes its share of the bonds, so a formally empty shell has one too.", "Energies are from the Fermi level, and states are counted down to −12 eV. A shell may have gaps between its marks, so its centre is a mean and needn't be a level. Weight in a distant band can pull a mark far out, and the centre too.", "Densities of states are of both spins, and are converged to about 5%, except beside narrow peaks and in dips. Those at the Fermi level are averaged over about 0.1 eV, so beside a steep edge they take in its tail.", "These states are calculated without spin–orbit coupling, which would split Pt 5d."], "caution": "Some of these results are doubtful; see the notes after them.", "structure": {"cell": {"a": 3.069, "b": 3.229, "c": 6.769}, "sites": [["Mg", "2q", 0, 0, 0.2302], ["Pt", "1f", 0.5, 0.5, 0], ["Ag", "1h", 0.5, 0.5, 0.5]], "relaxed_in": "r²SCAN", "starting_structure": "a calculated one from the Alexandria database"}, "values": {"filled_shells": {"Pt 5d": {"electrons_per_atom": 9.4, "centre_eV": -3.41, "lower_mark_eV": -4.9, "upper_mark_eV": -2.1}, "Ag 4d": {"electrons_per_atom": 9.9, "centre_eV": -5.35, "lower_mark_eV": -6.0, "upper_mark_eV": -4.4}}, "states_at_the_fermi_level_per_eV_per_atom": 0.3, "mean_states_per_eV_per_atom_in_ranges_from_the_fermi_level": {"−1.5 to 0 eV": 0.29, "−0.3 to 0 eV": 0.31, "0 to 0.3 eV": 0.31, "0 to 1.5 eV": 0.28}, "shares_at_the_fermi_level_percent": {"Pt 5d": 19, "Ag 4d": 2, "the rest": 79}, "states_at_the_fermi_level_per_eV_per_atom_of_its_element": {"Pt 5d": 0.23, "Ag 4d": 0.03}}, "ground_state": {"method": "r²SCAN", "program": "our DFT code", "energy_above_hull_meV_per_atom": 25, "magnetic_order": "none"}, "notes_on_the_results": {"notes": ["Within 1.5 eV of the Fermi level the density of states, per eV and atom and averaged over about 0.1 eV, is highest (0.31) at −0.15 eV. Within 1.5 eV of the Fermi level it is lowest (0.25) at the upper end of that range.", "The rest of the states lies in shells that aren't named, such as most elements' outer s, or in no orbital, as between the atoms. At the Fermi level it is so large that the named shells are a poor description. Most metals' empty p shells aren't projected on, so their neighbours' counts and shares take in part of that weight.", "The remaining notes are on the crystal's structure and ground state.", "The crystal lies 25 meV per atom above another structure of this formula, one from the Materials Project in space group Fm-3m."]}, "run_times": {"this_property": ["Our DFT code, r²SCAN single point with density of states (4 atoms, 792 k-points, 4,200-point k-mesh for the density of states): 33 s on 4 vCPUs (AMD EPYC)."]}}